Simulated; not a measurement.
{"material": "amorphous Hf₀.₇Sc₀.₃O₁.₈₅ on GaN", "family": "amorphous insulators on GaN and silicon carbide", "design": {"channel": "GaN", "host": "Hf", "guest": "Sc", "share": 0.3, "nitrogen": 0}, "what": "one periodic stack of amorphous Hf₀.₇Sc₀.₃O₁.₈₅ and GaN(0001), with two interfaces", "formula": "Ga120Hf28Sc12H18N120O83", "method": "Quenched from the melt with the learned potential PET-MAD, and partly relaxed in r²SCAN with the channel's inner planes held. The barriers use this stack's line-up, HSE06 edges for the channel, and dielectric-dependent PBE0 edges for the vibrating glass. The channel is two mirrored halves, whose backs are capped with hydrogen and face each other across a gap.", "check_against_measurements": {"summary": "Barriers for holes were compared with 18 photoemission values from three groups, mostly of simple oxides on GaN. A change of insulator within one group's values was 0.63 eV off, against 1.03 eV for predicting no change, but among the metal oxides alone it was hardly better than predicting no change. Barriers for electrons failed the same check (1.6 eV off, no better than no change), and oxynitrides, the interface's own dipole and the other properties are unchecked.", "properties": {"barrier for holes": {"bar": "missed, with an error in a change of 0.63 eV, where 0.5 was allowed and predicting no change gives 1.03", "least_change_taken_as_resolved": "0.65 eV"}}, "failed": {"barrier for electrons": "an error in a change of 1.63 eV, against a bar of 0.50 and 1.60 for predicting no change"}}, "known_limit": "Against 12 measured cases on GaN and SiC, ten of this method's conduction edges were within about 0.8 eV, as often high as low. MgO's was about 3 eV too low, and that of an oxide of Al and Ti 1.5 eV too high. So a change in the barrier for electrons between insulators was no better than predicting none.", "caveats": ["By our own rule, a cell is partly crystallised if its cations' strongest Bragg peak is over half a perfect crystal's. Glassy ones have 0.15 to 0.4 of it, and some lie between.", "The hybrid's gaps of these glasses can miss those of real films by about 2 eV either way. Silica's is 9.9 eV against a measured 8.9 (Afanas'ev and Stesmans, 2000), and MgO's barriers on GaN are 2.3 eV for holes and 0.1 for electrons, against a measured 1.2 and 2.8 (Supardan and colleagues, 2019)."], "against_photoemission": "This very pair wasn't compared. In the check's HfO₂ on GaN, the barrier for holes is 0.31 eV above the median of 2 series of measurements (whose values span 1.3 eV). This design may miss by another amount.", "quench_ps": 13.8, "partly_crystallised": false, "strongest_bragg_peak_of_the_cations": 0.298, "barriers_ev": {"electrons": 1.83, "holes": 1.22}, "r2scan_gap_at_one_k_point_ev": 2.296, "largest_force_left_ev_angstrom": 0.045, "structure_from_learned_potential": {"lattice_angstrom": [[9.567, 5.524, 0.0], [-9.567, 5.524, 0.0], [0.0, 0.0, 45.308]], "sites_fractional": [["Ga", 0.006, 0.5002, 0.6165], ["Ga", 0.1671, 0.829, 0.621], ["Ga", 0.0001, 0.9957, 0.6219], ["Ga", 0.1677, 0.3322, 0.6189], ["Ga", 0.3388, 0.6696, 0.6187], ["Ga", 0.336, 0.1622, 0.6224], ["Ga", 0.4984, 0.4969, 0.6178], ["Ga", 0.6692, 0.8305, 0.6175], ["Ga", 0.501, 0.9966, 0.6177], ["Ga", 0.6632, 0.3271, 0.6216], ["Ga", 0.8347, 0.6599, 0.6198], ["Ga", 0.8326, 0.1638, 0.6183], ["N", 0.1726, 0.6693, 0.6045], ["N", 0.3318, 0.9959, 0.6058], ["N", 0.1682, 0.1631, 0.6076], ["N", 0.3327, 0.4991, 0.6045], ["N", 0.5048, 0.8329, 0.6038], ["N", 0.4979, 0.3282, 0.6057], ["N", 0.6693, 0.6622, 0.6051], ["N", 0.8373, 0.9983, 0.6052], ["N", 0.6665, 0.1658, 0.6049], ["N", 0.8317, 0.4931, 0.606], ["N", 0.9999, 0.8294, 0.6061], ["N", 0.0018, 0.3306, 0.6041], ["Ga", 0.1681, 0.6682, 0.5617], ["Ga", 0.3325, 0.9995, 0.5625], ["Ga", 0.1671, 0.1657, 0.5631], ["Ga", 0.3329, 0.5, 0.5617], ["Ga", 0.5005, 0.8333, 0.5613], ["Ga", 0.4995, 0.3317, 0.5625], ["Ga", 0.6673, 0.666, 0.5618], ["Ga", 0.8346, 0.0, 0.5621], ["Ga", 0.6667, 0.1672, 0.562], ["Ga", 0.8321, 0.4987, 0.5623], ["Ga", 0.0002, 0.833, 0.5627], ["Ga", 0.0005, 0.3328, 0.5615], ["N", 0.0, 0.5, 0.5478], ["N", 0.1667, 0.8333, 0.5478], ["N", 0.0, 0.0, 0.5478], ["N", 0.1667, 0.3333, 0.5478], ["N", 0.3333, 0.6667, 0.5478], ["N", 0.3333, 0.1667, 0.5478], ["N", 0.5, 0.5, 0.5478], ["N", 0.6667, 0.8333, 0.5478], ["N", 0.5, 0.0, 0.5478], ["N", 0.6667, 0.3333, 0.5478], ["N", 0.8333, 0.6667, 0.5478], ["N", 0.8333, 0.1667, 0.5478], ["Ga", 0.0, 0.5, 0.5046], ["Ga", 0.1667, 0.8333, 0.5046], ["Ga", 0.0, 0.0, 0.5046], ["Ga", 0.1667, 0.3333, 0.5046], ["Ga", 0.3333, 0.6667, 0.5046], ["Ga", 0.3333, 0.1667, 0.5046], ["Ga", 0.5, 0.5, 0.5046], ["Ga", 0.6667, 0.8333, 0.5046], ["Ga", 0.5, 0.0, 0.5046], ["Ga", 0.6667, 0.3333, 0.5046], ["Ga", 0.8333, 0.6667, 0.5046], ["Ga", 0.8333, 0.1667, 0.5046], ["N", 0.1667, 0.6667, 0.4905], ["N", 0.3333, 1.0, 0.4905], ["N", 0.1667, 0.1667, 0.4905], ["N", 0.3333, 0.5, 0.4905], ["N", 0.5, 0.8333, 0.4905], ["N", 0.5, 0.3333, 0.4905], ["N", 0.6667, 0.6667, 0.4905], ["N", 0.8333, 1.0, 0.4905], ["N", 0.6667, 0.1667, 0.4905], ["N", 0.8333, 0.5, 0.4905], ["N", 0.0, 0.8333, 0.4905], ["N", 1.0, 0.3333, 0.4905], ["Ga", 0.1667, 0.6667, 0.4473], ["Ga", 0.3333, 1.0, 0.4473], ["Ga", 0.1667, 0.1667, 0.4473], ["Ga", 0.3333, 0.5, 0.4473], ["Ga", 0.5, 0.8333, 0.4473], ["Ga", 0.5, 0.3333, 0.4473], ["Ga", 0.6667, 0.6667, 0.4473], ["Ga", 0.8333, 1.0, 0.4473], ["Ga", 0.6667, 0.1667, 0.4473], ["Ga", 0.8333, 0.5, 0.4473], ["Ga", 0.0, 0.8333, 0.4473], ["Ga", 1.0, 0.3333, 0.4473], ["N", 0.0, 0.5, 0.4332], ["N", 0.1667, 0.8333, 0.4332], ["N", 0.0, 0.0, 0.4332], ["N", 0.1667, 0.3333, 0.4332], ["N", 0.3333, 0.6667, 0.4332], ["N", 0.3333, 0.1667, 0.4332], ["N", 0.5, 0.5, 0.4332], ["N", 0.6667, 0.8333, 0.4332], ["N", 0.5, 0.0, 0.4332], ["N", 0.6667, 0.3333, 0.4332], ["N", 0.8333, 0.6667, 0.4332], ["N", 0.8333, 0.1667, 0.4332], ["Ga", 0.0, 0.5, 0.39], ["Ga", 0.1667, 0.8333, 0.39], ["Ga", 0.0, 0.0, 0.39], ["Ga", 0.1667, 0.3333, 0.39], ["Ga", 0.3333, 0.6667, 0.39], ["Ga", 0.3333, 0.1667, 0.39], ["Ga", 0.5, 0.5, 0.39], ["Ga", 0.6667, 0.8333, 0.39], ["Ga", 0.5, 0.0, 0.39], ["Ga", 0.6667, 0.3333, 0.39], ["Ga", 0.8333, 0.6667, 0.39], ["Ga", 0.8333, 0.1667, 0.39], ["N", 0.1667, 0.6667, 0.3758], ["N", 0.3333, 1.0, 0.3758], ["N", 0.1667, 0.1667, 0.3758], ["N", 0.3333, 0.5, 0.3758], ["N", 0.5, 0.8333, 0.3758], ["N", 0.5, 0.3333, 0.3758], ["N", 0.6667, 0.6667, 0.3758], ["N", 0.8333, 1.0, 0.3758], ["N", 0.6667, 0.1667, 0.3758], ["N", 0.8333, 0.5, 0.3758], ["N", 0.0, 0.8333, 0.3758], ["N", 1.0, 0.3333, 0.3758], ["H", 0.3333, 1.0, 0.3533], ["H", 0.1667, 0.1667, 0.3533], ["H", 0.3333, 0.5, 0.3533], ["H", 0.5, 0.8333, 0.3533], ["H", 0.6667, 0.6667, 0.3533], ["H", 0.6667, 0.1667, 0.3533], ["H", 0.8333, 0.5, 0.3533], ["H", 0.0, 0.8333, 0.3533], ["H", 1.0, 0.3333, 0.3533], ["Ga", 0.0018, 0.4969, 0.0005], ["Ga", 0.1665, 0.8276, 0.0023], ["Ga", 0.0015, 0.9963, 0.0008], ["Ga", 0.1607, 0.3264, 0.0027], ["Ga", 0.3387, 0.6702, 0.9998], ["Ga", 0.3317, 0.1639, 0.0011], ["Ga", 0.4994, 0.4964, 0.9979], ["Ga", 0.6688, 0.8355, 0.9992], ["Ga", 0.5055, 0.0076, 0.0008], ["Ga", 0.6721, 0.3399, 0.001], ["Ga", 0.8325, 0.6644, 0.9974], ["Ga", 0.8351, 0.168, 0.001], ["N", 0.1706, 0.6639, 0.015], ["N", 0.3342, 0.9984, 0.0142], ["N", 0.1657, 0.1616, 0.0158], ["N", 0.334, 0.4985, 0.0125], ["N", 0.5045, 0.8378, 0.0139], ["N", 0.5, 0.3324, 0.0136], ["N", 0.6644, 0.6646, 0.0123], ["N", 0.8351, 0.9997, 0.0138], ["N", 0.6706, 0.1725, 0.0151], ["N", 0.8383, 0.505, 0.0142], ["N", 0.9977, 0.8271, 0.0144], ["N", 0.9992, 0.3316, 0.0159], ["Ga", 0.1672, 0.6659, 0.0576], ["Ga", 0.3337, 0.9999, 0.0575], ["Ga", 0.1663, 0.1654, 0.0581], ["Ga", 0.3341, 0.5003, 0.0567], ["Ga", 0.5009, 0.834, 0.0571], ["Ga", 0.5001, 0.3336, 0.0571], ["Ga", 0.6666, 0.6663, 0.0563], ["Ga", 0.8336, 1.0, 0.0571], ["Ga", 0.6675, 0.1677, 0.0577], ["Ga", 0.8346, 0.5016, 0.0572], ["Ga", 0.9989, 0.8318, 0.0573], ["Ga", 0.9996, 0.3333, 0.0581], ["N", 0.0, 0.5, 0.0714], ["N", 0.1667, 0.8333, 0.0714], ["N", 0.0, 0.0, 0.0714], ["N", 0.1667, 0.3333, 0.0714], ["N", 0.3333, 0.6667, 0.0714], ["N", 0.3333, 0.1667, 0.0714], ["N", 0.5, 0.5, 0.0714], ["N", 0.6667, 0.8333, 0.0714], ["N", 0.5, 0.0, 0.0714], ["N", 0.6667, 0.3333, 0.0714], ["N", 0.8333, 0.6667, 0.0714], ["N", 0.8333, 0.1667, 0.0714], ["Ga", 0.0, 0.5, 0.1146], ["Ga", 0.1667, 0.8333, 0.1146], ["Ga", 0.0, 0.0, 0.1146], ["Ga", 0.1667, 0.3333, 0.1146], ["Ga", 0.3333, 0.6667, 0.1146], ["Ga", 0.3333, 0.1667, 0.1146], ["Ga", 0.5, 0.5, 0.1146], ["Ga", 0.6667, 0.8333, 0.1146], ["Ga", 0.5, 0.0, 0.1146], ["Ga", 0.6667, 0.3333, 0.1146], ["Ga", 0.8333, 0.6667, 0.1146], ["Ga", 0.8333, 0.1667, 0.1146], ["N", 0.1667, 0.6667, 0.1288], ["N", 0.3333, 1.0, 0.1288], ["N", 0.1667, 0.1667, 0.1288], ["N", 0.3333, 0.5, 0.1288], ["N", 0.5, 0.8333, 0.1288], ["N", 0.5, 0.3333, 0.1288], ["N", 0.6667, 0.6667, 0.1288], ["N", 0.8333, 1.0, 0.1288], ["N", 0.6667, 0.1667, 0.1288], ["N", 0.8333, 0.5, 0.1288], ["N", 0.0, 0.8333, 0.1288], ["N", 1.0, 0.3333, 0.1288], ["Ga", 0.1667, 0.6667, 0.172], ["Ga", 0.3333, 1.0, 0.172], ["Ga", 0.1667, 0.1667, 0.172], ["Ga", 0.3333, 0.5, 0.172], ["Ga", 0.5, 0.8333, 0.172], ["Ga", 0.5, 0.3333, 0.172], ["Ga", 0.6667, 0.6667, 0.172], ["Ga", 0.8333, 1.0, 0.172], ["Ga", 0.6667, 0.1667, 0.172], ["Ga", 0.8333, 0.5, 0.172], ["Ga", 0.0, 0.8333, 0.172], ["Ga", 1.0, 0.3333, 0.172], ["N", 0.0, 0.5, 0.1861], ["N", 0.1667, 0.8333, 0.1861], ["N", 0.0, 0.0, 0.1861], ["N", 0.1667, 0.3333, 0.1861], ["N", 0.3333, 0.6667, 0.1861], ["N", 0.3333, 0.1667, 0.1861], ["N", 0.5, 0.5, 0.1861], ["N", 0.6667, 0.8333, 0.1861], ["N", 0.5, 0.0, 0.1861], ["N", 0.6667, 0.3333, 0.1861], ["N", 0.8333, 0.6667, 0.1861], ["N", 0.8333, 0.1667, 0.1861], ["Ga", 0.0, 0.5, 0.2293], ["Ga", 0.1667, 0.8333, 0.2293], ["Ga", 0.0, 0.0, 0.2293], ["Ga", 0.1667, 0.3333, 0.2293], ["Ga", 0.3333, 0.6667, 0.2293], ["Ga", 0.3333, 0.1667, 0.2293], ["Ga", 0.5, 0.5, 0.2293], ["Ga", 0.6667, 0.8333, 0.2293], ["Ga", 0.5, 0.0, 0.2293], ["Ga", 0.6667, 0.3333, 0.2293], ["Ga", 0.8333, 0.6667, 0.2293], ["Ga", 0.8333, 0.1667, 0.2293], ["N", 0.1667, 0.6667, 0.2434], ["N", 0.3333, 1.0, 0.2434], ["N", 0.1667, 0.1667, 0.2434], ["N", 0.3333, 0.5, 0.2434], ["N", 0.5, 0.8333, 0.2434], ["N", 0.5, 0.3333, 0.2434], ["N", 0.6667, 0.6667, 0.2434], ["N", 0.8333, 1.0, 0.2434], ["N", 0.6667, 0.1667, 0.2434], ["N", 0.8333, 0.5, 0.2434], ["N", 0.0, 0.8333, 0.2434], ["N", 1.0, 0.3333, 0.2434], ["H", 0.3333, 1.0, 0.2659], ["H", 0.1667, 0.1667, 0.2659], ["H", 0.3333, 0.5, 0.2659], ["H", 0.5, 0.8333, 0.2659], ["H", 0.6667, 0.6667, 0.2659], ["H", 0.6667, 0.1667, 0.2659], ["H", 0.8333, 0.5, 0.2659], ["H", 0.0, 0.8333, 0.2659], ["H", 1.0, 0.3333, 0.2659], ["Sc", 0.5897, 0.4502, 0.6876], ["O", 0.5484, 0.2945, 0.72], ["O", 0.184, 0.3865, 0.9133], ["O", 0.1676, 0.4831, 0.7105], ["Sc", 0.5477, 0.8628, 0.6838], ["O", 0.6773, 0.6344, 0.7086], ["O", 0.894, 0.1271, 0.7803], ["O", 0.8357, 0.1841, 0.9605], ["O", 0.9327, 0.8075, 0.8529], ["O", 0.4156, 0.6222, 0.7692], ["O", 0.9048, 0.0241, 0.9098], ["Hf", 0.0035, 0.6419, 0.6859], ["O", 0.1419, 0.6825, 0.8992], ["O", 0.0483, 0.217, 0.8653], ["Hf", 0.9436, 0.3295, 0.8656], ["O", 0.1828, 0.1335, 0.9097], ["Hf", 0.9421, 0.7229, 0.7547], ["O", 0.1664, 0.3547, 0.6603], ["Hf", 0.3317, 0.5156, 0.6828], ["O", 0.1639, 0.8129, 0.9612], ["O", 0.4014, 0.4226, 0.7116], ["O", 0.2134, 0.1016, 0.7267], ["O", 0.2889, 0.9586, 0.8051], ["Hf", 0.3459, 0.2816, 0.7433], ["O", 0.4126, 0.6012, 0.8685], ["Hf", 0.297, 0.3159, 0.9367], ["O", 0.342, 0.8232, 0.7635], ["O", 0.3386, 0.9778, 0.7105], ["O", 0.6063, 0.5138, 0.8408], ["O", 0.1338, 0.7415, 0.8455], ["Hf", 0.0189, 0.0125, 0.8719], ["O", 0.8298, 0.5073, 0.7538], ["Hf", 0.6172, 0.681, 0.8603], ["O", 0.7454, 0.894, 0.7154], ["Sc", 0.4706, 0.1159, 0.8125], ["Hf", 0.7648, 0.0644, 0.74], ["O", 0.4833, 0.4614, 0.9557], ["O", 0.0865, 0.9098, 0.7713], ["O", 0.9756, 0.802, 0.7102], ["Hf", 0.5072, 0.1261, 0.6884], ["O", 0.8337, 0.646, 0.6623], ["O", 0.4794, 0.4902, 0.6582], ["O", 0.4405, 0.6978, 0.7138], ["Hf", 0.8231, 0.8393, 0.9323], ["O", 0.7267, 0.8934, 0.8624], ["O", 0.9995, 0.68, 0.7971], ["Hf", 0.2612, 0.3988, 0.8708], ["O", 0.448, 0.8176, 0.896], ["O", 0.7546, 0.1787, 0.8503], ["O", 0.0345, 0.5171, 0.6567], ["Hf", 0.6418, 0.3496, 0.7625], ["O", 0.9064, 0.4877, 0.8489], ["Hf", 0.6584, 0.4907, 0.928], ["O", 0.3568, 0.7038, 0.959], ["O", 0.4017, 0.3607, 0.8949], ["Sc", 0.1686, 0.6467, 0.9411], ["O", 0.6256, 0.3112, 0.6623], ["Sc", 0.4383, 0.5043, 0.8023], ["Sc", 0.1762, 0.989, 0.6882], ["Hf", 0.3753, 0.1571, 0.8869], ["O", 0.5079, 0.1991, 0.8535], ["O", 0.7963, 0.6564, 0.956], ["O", 0.3004, 0.1518, 0.9604], ["O", 0.6502, 0.0473, 0.9101], ["Sc", 0.5177, 0.8745, 0.9371], ["O", 0.4494, 0.8891, 0.8426], ["Hf", 0.6192, 0.9859, 0.8686], ["O", 0.1447, 0.8109, 0.6622], ["O", 0.6705, 0.3173, 0.8066], ["O", 0.3763, 0.6874, 0.6589], ["O", 0.529, 0.4508, 0.7696], ["Hf", 0.9771, 0.6805, 0.878], ["O", 0.5885, 0.0352, 0.8006], ["Hf", 0.2967, 0.7157, 0.865], ["O", 0.8891, 0.4353, 0.7008], ["Sc", 0.7801, 0.1993, 0.8023], ["O", 0.2052, 0.0336, 0.8602], ["O", 0.4298, 0.1731, 0.77], ["O", 0.8432, 0.1805, 0.6581], ["O", 0.6737, 0.6774, 0.9059], ["O", 0.1051, 0.5109, 0.7717], ["Hf", 0.6918, 0.2119, 0.9353], ["O", 0.9956, 0.9696, 0.6632], ["Hf", 0.8228, 0.8129, 0.6848], ["O", 0.6271, 0.8806, 0.7641], ["O", 0.0003, 0.844, 0.9077], ["Hf", 0.0777, 0.5629, 0.8141], ["O", 0.0237, 0.4937, 0.961], ["O", 0.7769, 0.7318, 0.765], ["O", 0.6743, 0.8489, 0.9574], ["Hf", 0.1698, 0.9683, 0.9366], ["O", 0.5381, 0.0418, 0.9606], ["Sc", 0.9848, 0.2207, 0.9303], ["O", 0.5084, 0.9904, 0.6583], ["O", 0.0383, 0.0395, 0.8227], ["Hf", 0.9838, 0.332, 0.6808], ["Hf", 0.0802, 0.2183, 0.8035], ["O", 0.5758, 0.2807, 0.9115], ["O", 0.5556, 0.7072, 0.8184], ["Hf", 0.6096, 0.7074, 0.744], ["Sc", 0.9446, 0.4114, 0.7409], ["O", 0.1451, 0.4978, 0.8615], ["O", 0.6168, 0.0479, 0.7111], ["O", 0.2849, 0.6588, 0.8179], ["O", 0.9881, 0.3378, 0.8176], ["O", 0.2757, 0.3565, 0.828], ["Sc", 0.2831, 0.9737, 0.7549], ["O", 0.8792, 0.3024, 0.9076], ["O", 0.6799, 0.8289, 0.6585], ["O", 0.3376, 0.1299, 0.6633], ["O", 0.1356, 0.2791, 0.9633], ["O", 0.7544, 0.2417, 0.7582], ["Hf", 0.4723, 0.8181, 0.7971], ["Hf", 0.0942, 0.8817, 0.8169], ["O", 0.3321, 0.9977, 0.9122], ["O", 0.094, 0.6697, 0.7281], ["O", 0.9328, 0.2286, 0.7203], ["O", 0.9928, 0.9557, 0.9607], ["Sc", 0.6845, 0.3945, 0.8499], ["Hf", 0.2616, 0.6392, 0.7426], ["O", 0.2241, 0.3005, 0.7724], ["O", 0.7901, 0.5268, 0.8932], ["O", 0.6946, 0.3713, 0.9604]]}, "structure_after_r2scan": {"lattice_angstrom": [[9.567, 5.524, 0.0], [-9.567, 5.524, 0.0], [0.0, 0.0, 45.308]], "sites_fractional": [["Ga", 0.005, 0.5021, 0.6164], ["Ga", 0.1663, 0.8313, 0.6208], ["Ga", 0.9991, 0.9977, 0.6214], ["Ga", 0.1669, 0.335, 0.6189], ["Ga", 0.3382, 0.672, 0.6185], ["Ga", 0.3351, 0.1641, 0.622], ["Ga", 0.4976, 0.4988, 0.6177], ["Ga", 0.6681, 0.8327, 0.6175], ["Ga", 0.5006, 0.9991, 0.6179], ["Ga", 0.6623, 0.3295, 0.6216], ["Ga", 0.8335, 0.6626, 0.6198], ["Ga", 0.8326, 0.1665, 0.6181], ["N", 0.1718, 0.6712, 0.6044], ["N", 0.3315, 0.9978, 0.6057], ["N", 0.1675, 0.1656, 0.6074], ["N", 0.3323, 0.5014, 0.6044], ["N", 0.5043, 0.8355, 0.6038], ["N", 0.4974, 0.3304, 0.6056], ["N", 0.6684, 0.6645, 0.6051], ["N", 0.8365, 0.0004, 0.6051], ["N", 0.666, 0.1681, 0.605], ["N", 0.831, 0.4956, 0.6059], ["N", 0.9992, 0.8314, 0.6059], ["N", 0.0015, 0.3332, 0.6039], ["Ga", 0.1681, 0.6684, 0.5617], ["Ga", 0.3325, 0.9996, 0.5626], ["Ga", 0.167, 0.1662, 0.5632], ["Ga", 0.3329, 0.5002, 0.5617], ["Ga", 0.5005, 0.8338, 0.5614], ["Ga", 0.4994, 0.3321, 0.5625], ["Ga", 0.6673, 0.6663, 0.5619], ["Ga", 0.8346, 0.0004, 0.5621], ["Ga", 0.6666, 0.1675, 0.5621], ["Ga", 0.8319, 0.4989, 0.5624], ["Ga", 0.0, 0.8332, 0.5627], ["Ga", 0.0005, 0.3332, 0.5615], ["N", 0.0, 0.5, 0.5478], ["N", 0.1667, 0.8333, 0.5478], ["N", 0.0, 0.0, 0.5478], ["N", 0.1667, 0.3333, 0.5478], ["N", 0.3333, 0.6667, 0.5478], ["N", 0.3333, 0.1667, 0.5478], ["N", 0.5, 0.5, 0.5478], ["N", 0.6667, 0.8333, 0.5478], ["N", 0.5, 0.0, 0.5478], ["N", 0.6667, 0.3333, 0.5478], ["N", 0.8333, 0.6667, 0.5478], ["N", 0.8333, 0.1667, 0.5478], ["Ga", 0.0, 0.5, 0.5046], ["Ga", 0.1667, 0.8333, 0.5046], ["Ga", 0.0, 0.0, 0.5046], ["Ga", 0.1667, 0.3333, 0.5046], ["Ga", 0.3333, 0.6667, 0.5046], ["Ga", 0.3333, 0.1667, 0.5046], ["Ga", 0.5, 0.5, 0.5046], ["Ga", 0.6667, 0.8333, 0.5046], ["Ga", 0.5, 0.0, 0.5046], ["Ga", 0.6667, 0.3333, 0.5046], ["Ga", 0.8333, 0.6667, 0.5046], ["Ga", 0.8333, 0.1667, 0.5046], ["N", 0.1667, 0.6667, 0.4905], ["N", 0.3333, 1.0, 0.4905], ["N", 0.1667, 0.1667, 0.4905], ["N", 0.3333, 0.5, 0.4905], ["N", 0.5, 0.8333, 0.4905], ["N", 0.5, 0.3333, 0.4905], ["N", 0.6667, 0.6667, 0.4905], ["N", 0.8333, 1.0, 0.4905], ["N", 0.6667, 0.1667, 0.4905], ["N", 0.8333, 0.5, 0.4905], ["N", 0.0, 0.8333, 0.4905], ["N", 1.0, 0.3333, 0.4905], ["Ga", 0.1667, 0.6667, 0.4473], ["Ga", 0.3333, 1.0, 0.4473], ["Ga", 0.1667, 0.1667, 0.4473], ["Ga", 0.3333, 0.5, 0.4473], ["Ga", 0.5, 0.8333, 0.4473], ["Ga", 0.5, 0.3333, 0.4473], ["Ga", 0.6667, 0.6667, 0.4473], ["Ga", 0.8333, 1.0, 0.4473], ["Ga", 0.6667, 0.1667, 0.4473], ["Ga", 0.8333, 0.5, 0.4473], ["Ga", 0.0, 0.8333, 0.4473], ["Ga", 1.0, 0.3333, 0.4473], ["N", 0.0, 0.5, 0.4332], ["N", 0.1667, 0.8333, 0.4332], ["N", 0.0, 0.0, 0.4332], ["N", 0.1667, 0.3333, 0.4332], ["N", 0.3333, 0.6667, 0.4332], ["N", 0.3333, 0.1667, 0.4332], ["N", 0.5, 0.5, 0.4332], ["N", 0.6667, 0.8333, 0.4332], ["N", 0.5, 0.0, 0.4332], ["N", 0.6667, 0.3333, 0.4332], ["N", 0.8333, 0.6667, 0.4332], ["N", 0.8333, 0.1667, 0.4332], ["Ga", 0.0, 0.5, 0.39], ["Ga", 0.1667, 0.8333, 0.39], ["Ga", 0.0, 0.0, 0.39], ["Ga", 0.1667, 0.3333, 0.39], ["Ga", 0.3333, 0.6667, 0.39], ["Ga", 0.3333, 0.1667, 0.39], ["Ga", 0.5, 0.5, 0.39], ["Ga", 0.6667, 0.8333, 0.39], ["Ga", 0.5, 0.0, 0.39], ["Ga", 0.6667, 0.3333, 0.39], ["Ga", 0.8333, 0.6667, 0.39], ["Ga", 0.8333, 0.1667, 0.39], ["N", 0.1667, 0.6667, 0.3758], ["N", 0.3333, 1.0, 0.3758], ["N", 0.1667, 0.1667, 0.3758], ["N", 0.3333, 0.5, 0.3758], ["N", 0.5, 0.8333, 0.3758], ["N", 0.5, 0.3333, 0.3758], ["N", 0.6667, 0.6667, 0.3758], ["N", 0.8333, 1.0, 0.3758], ["N", 0.6667, 0.1667, 0.3758], ["N", 0.8333, 0.5, 0.3758], ["N", 0.0, 0.8333, 0.3758], ["N", 1.0, 0.3333, 0.3758], ["H", 0.3333, 1.0, 0.3533], ["H", 0.1667, 0.1667, 0.3533], ["H", 0.3333, 0.5, 0.3533], ["H", 0.5, 0.8333, 0.3533], ["H", 0.6667, 0.6667, 0.3533], ["H", 0.6667, 0.1667, 0.3533], ["H", 0.8333, 0.5, 0.3533], ["H", 0.0, 0.8333, 0.3533], ["H", 1.0, 0.3333, 0.3533], ["Ga", 0.0001, 0.4979, 0.0001], ["Ga", 0.1642, 0.8284, 0.0018], ["Ga", 0.9997, 0.9975, 0.0005], ["Ga", 0.1587, 0.3272, 0.0025], ["Ga", 0.3368, 0.6715, 0.9996], ["Ga", 0.3299, 0.1649, 0.0008], ["Ga", 0.4971, 0.4973, 0.9977], ["Ga", 0.6673, 0.8367, 0.9989], ["Ga", 0.5035, 0.0085, 0.0005], ["Ga", 0.6702, 0.3411, 0.0006], ["Ga", 0.8305, 0.6654, 0.997], ["Ga", 0.8331, 0.1694, 0.0007], ["N", 0.1689, 0.6652, 0.0148], ["N", 0.3322, 0.9993, 0.014], ["N", 0.1642, 0.1626, 0.0157], ["N", 0.3321, 0.4995, 0.0125], ["N", 0.5032, 0.839, 0.0138], ["N", 0.4983, 0.3334, 0.0135], ["N", 0.6629, 0.6657, 0.0121], ["N", 0.8337, 0.0012, 0.0136], ["N", 0.6688, 0.1737, 0.0149], ["N", 0.8365, 0.506, 0.0139], ["N", 0.9959, 0.8281, 0.0141], ["N", 0.9973, 0.3326, 0.0157], ["Ga", 0.167, 0.6661, 0.0575], ["Ga", 0.3334, 0.0, 0.0573], ["Ga", 0.1661, 0.1655, 0.058], ["Ga", 0.3338, 0.5004, 0.0566], ["Ga", 0.5007, 0.8342, 0.057], ["Ga", 0.4998, 0.3336, 0.057], ["Ga", 0.6664, 0.6664, 0.0562], ["Ga", 0.8335, 0.0003, 0.057], ["Ga", 0.6672, 0.1679, 0.0575], ["Ga", 0.8344, 0.5018, 0.0569], ["Ga", 0.9986, 0.8319, 0.0571], ["Ga", 0.9993, 0.3334, 0.058], ["N", 0.0, 0.5, 0.0714], ["N", 0.1667, 0.8333, 0.0714], ["N", 0.0, 0.0, 0.0714], ["N", 0.1667, 0.3333, 0.0714], ["N", 0.3333, 0.6667, 0.0714], ["N", 0.3333, 0.1667, 0.0714], ["N", 0.5, 0.5, 0.0714], ["N", 0.6667, 0.8333, 0.0714], ["N", 0.5, 0.0, 0.0714], ["N", 0.6667, 0.3333, 0.0714], ["N", 0.8333, 0.6667, 0.0714], ["N", 0.8333, 0.1667, 0.0714], ["Ga", 0.0, 0.5, 0.1146], ["Ga", 0.1667, 0.8333, 0.1146], ["Ga", 0.0, 0.0, 0.1146], ["Ga", 0.1667, 0.3333, 0.1146], ["Ga", 0.3333, 0.6667, 0.1146], ["Ga", 0.3333, 0.1667, 0.1146], ["Ga", 0.5, 0.5, 0.1146], ["Ga", 0.6667, 0.8333, 0.1146], ["Ga", 0.5, 0.0, 0.1146], ["Ga", 0.6667, 0.3333, 0.1146], ["Ga", 0.8333, 0.6667, 0.1146], ["Ga", 0.8333, 0.1667, 0.1146], ["N", 0.1667, 0.6667, 0.1288], ["N", 0.3333, 1.0, 0.1288], ["N", 0.1667, 0.1667, 0.1288], ["N", 0.3333, 0.5, 0.1288], ["N", 0.5, 0.8333, 0.1288], ["N", 0.5, 0.3333, 0.1288], ["N", 0.6667, 0.6667, 0.1288], ["N", 0.8333, 1.0, 0.1288], ["N", 0.6667, 0.1667, 0.1288], ["N", 0.8333, 0.5, 0.1288], ["N", 0.0, 0.8333, 0.1288], ["N", 1.0, 0.3333, 0.1288], ["Ga", 0.1667, 0.6667, 0.172], ["Ga", 0.3333, 1.0, 0.172], ["Ga", 0.1667, 0.1667, 0.172], ["Ga", 0.3333, 0.5, 0.172], ["Ga", 0.5, 0.8333, 0.172], ["Ga", 0.5, 0.3333, 0.172], ["Ga", 0.6667, 0.6667, 0.172], ["Ga", 0.8333, 1.0, 0.172], ["Ga", 0.6667, 0.1667, 0.172], ["Ga", 0.8333, 0.5, 0.172], ["Ga", 0.0, 0.8333, 0.172], ["Ga", 1.0, 0.3333, 0.172], ["N", 0.0, 0.5, 0.1861], ["N", 0.1667, 0.8333, 0.1861], ["N", 0.0, 0.0, 0.1861], ["N", 0.1667, 0.3333, 0.1861], ["N", 0.3333, 0.6667, 0.1861], ["N", 0.3333, 0.1667, 0.1861], ["N", 0.5, 0.5, 0.1861], ["N", 0.6667, 0.8333, 0.1861], ["N", 0.5, 0.0, 0.1861], ["N", 0.6667, 0.3333, 0.1861], ["N", 0.8333, 0.6667, 0.1861], ["N", 0.8333, 0.1667, 0.1861], ["Ga", 0.0, 0.5, 0.2293], ["Ga", 0.1667, 0.8333, 0.2293], ["Ga", 0.0, 0.0, 0.2293], ["Ga", 0.1667, 0.3333, 0.2293], ["Ga", 0.3333, 0.6667, 0.2293], ["Ga", 0.3333, 0.1667, 0.2293], ["Ga", 0.5, 0.5, 0.2293], ["Ga", 0.6667, 0.8333, 0.2293], ["Ga", 0.5, 0.0, 0.2293], ["Ga", 0.6667, 0.3333, 0.2293], ["Ga", 0.8333, 0.6667, 0.2293], ["Ga", 0.8333, 0.1667, 0.2293], ["N", 0.1667, 0.6667, 0.2434], ["N", 0.3333, 1.0, 0.2434], ["N", 0.1667, 0.1667, 0.2434], ["N", 0.3333, 0.5, 0.2434], ["N", 0.5, 0.8333, 0.2434], ["N", 0.5, 0.3333, 0.2434], ["N", 0.6667, 0.6667, 0.2434], ["N", 0.8333, 1.0, 0.2434], ["N", 0.6667, 0.1667, 0.2434], ["N", 0.8333, 0.5, 0.2434], ["N", 0.0, 0.8333, 0.2434], ["N", 1.0, 0.3333, 0.2434], ["H", 0.3333, 1.0, 0.2659], ["H", 0.1667, 0.1667, 0.2659], ["H", 0.3333, 0.5, 0.2659], ["H", 0.5, 0.8333, 0.2659], ["H", 0.6667, 0.6667, 0.2659], ["H", 0.6667, 0.1667, 0.2659], ["H", 0.8333, 0.5, 0.2659], ["H", 0.0, 0.8333, 0.2659], ["H", 1.0, 0.3333, 0.2659], ["Sc", 0.5887, 0.4559, 0.6877], ["O", 0.546, 0.3002, 0.72], ["O", 0.1772, 0.3874, 0.9131], ["O", 0.1659, 0.4888, 0.7101], ["Sc", 0.548, 0.8689, 0.6842], ["O", 0.6755, 0.6406, 0.7085], ["O", 0.8879, 0.1325, 0.7803], ["O", 0.8302, 0.1861, 0.9603], ["O", 0.9309, 0.8122, 0.8525], ["O", 0.407, 0.6259, 0.7688], ["O", 0.899, 0.0257, 0.9094], ["Hf", 0.001, 0.6471, 0.6856], ["O", 0.1375, 0.6858, 0.8989], ["O", 0.0427, 0.2209, 0.8651], ["Hf", 0.9391, 0.3336, 0.8654], ["O", 0.1788, 0.1359, 0.9096], ["Hf", 0.942, 0.7307, 0.7544], ["O", 0.1662, 0.3616, 0.66], ["Hf", 0.3316, 0.522, 0.6827], ["O", 0.1607, 0.8147, 0.9608], ["O", 0.4018, 0.4304, 0.7115], ["O", 0.2105, 0.1113, 0.7258], ["O", 0.2874, 0.9632, 0.8046], ["Hf", 0.3422, 0.2882, 0.7431], ["O", 0.4086, 0.6041, 0.8675], ["Hf", 0.291, 0.3179, 0.9367], ["O", 0.3403, 0.83, 0.7628], ["O", 0.3343, 0.9835, 0.7103], ["O", 0.6027, 0.5173, 0.8411], ["O", 0.1313, 0.7465, 0.8451], ["Hf", 0.0152, 0.017, 0.8714], ["O", 0.8265, 0.515, 0.7531], ["Hf", 0.6135, 0.6857, 0.8593], ["O", 0.7409, 0.901, 0.7147], ["Sc", 0.4663, 0.1251, 0.812], ["Hf", 0.759, 0.0674, 0.7403], ["O", 0.4779, 0.4635, 0.9555], ["O", 0.0863, 0.9177, 0.7709], ["O", 0.9747, 0.8088, 0.7098], ["Hf", 0.5043, 0.1314, 0.6887], ["O", 0.8308, 0.6508, 0.6621], ["O", 0.4786, 0.4953, 0.658], ["O", 0.4383, 0.7022, 0.7135], ["Hf", 0.82, 0.8413, 0.9318], ["O", 0.7232, 0.8986, 0.8615], ["O", 0.999, 0.6871, 0.7965], ["Hf", 0.2567, 0.4034, 0.8707], ["O", 0.444, 0.8188, 0.8958], ["O", 0.7489, 0.1828, 0.8502], ["O", 0.0311, 0.5207, 0.6564], ["Hf", 0.6396, 0.3599, 0.7626], ["O", 0.9034, 0.4932, 0.8488], ["Hf", 0.6532, 0.4938, 0.9276], ["O", 0.3526, 0.7048, 0.959], ["O", 0.3973, 0.3651, 0.8951], ["Sc", 0.1651, 0.6479, 0.9406], ["O", 0.6231, 0.3159, 0.662], ["Sc", 0.4275, 0.5092, 0.8019], ["Sc", 0.1727, 0.9946, 0.6881], ["Hf", 0.3708, 0.1617, 0.8867], ["O", 0.5013, 0.2044, 0.853], ["O", 0.7931, 0.6578, 0.9556], ["O", 0.2969, 0.1542, 0.9602], ["O", 0.6453, 0.0478, 0.9102], ["Sc", 0.5142, 0.875, 0.9368], ["O", 0.4482, 0.8913, 0.8422], ["Hf", 0.6155, 0.9893, 0.8686], ["O", 0.1424, 0.8144, 0.6618], ["O", 0.6667, 0.3247, 0.8065], ["O", 0.3758, 0.6927, 0.6585], ["O", 0.5289, 0.4665, 0.7685], ["Hf", 0.974, 0.6842, 0.8775], ["O", 0.5822, 0.0419, 0.7996], ["Hf", 0.2931, 0.7192, 0.8647], ["O", 0.8878, 0.4409, 0.7006], ["Sc", 0.7742, 0.2053, 0.8022], ["O", 0.2023, 0.0404, 0.8594], ["O", 0.4249, 0.1837, 0.77], ["O", 0.8463, 0.1872, 0.6577], ["O", 0.6693, 0.6817, 0.9055], ["O", 0.1004, 0.5163, 0.7713], ["Hf", 0.6858, 0.2127, 0.935], ["O", 0.9931, 0.9728, 0.6626], ["Hf", 0.82, 0.8189, 0.6851], ["O", 0.622, 0.8818, 0.7639], ["O", 0.9972, 0.8472, 0.9074], ["Hf", 0.0747, 0.5679, 0.8138], ["O", 0.0198, 0.4958, 0.9606], ["O", 0.7786, 0.7427, 0.7641], ["O", 0.6723, 0.8519, 0.9573], ["Hf", 0.1661, 0.9698, 0.9362], ["O", 0.5328, 0.042, 0.9604], ["Sc", 0.979, 0.2235, 0.9301], ["O", 0.5094, 0.9973, 0.6584], ["O", 0.0347, 0.0447, 0.8222], ["Hf", 0.9839, 0.3373, 0.6812], ["Hf", 0.0743, 0.2231, 0.8032], ["O", 0.5735, 0.284, 0.9104], ["O", 0.5512, 0.71, 0.8175], ["Hf", 0.6041, 0.7062, 0.7447], ["Sc", 0.9386, 0.4148, 0.741], ["O", 0.1412, 0.5017, 0.8613], ["O", 0.6118, 0.0526, 0.7115], ["O", 0.2816, 0.6615, 0.8175], ["O", 0.9829, 0.3429, 0.8173], ["O", 0.2683, 0.3592, 0.828], ["Sc", 0.2822, 0.9805, 0.7549], ["O", 0.8724, 0.3034, 0.9073], ["O", 0.6781, 0.8326, 0.6582], ["O", 0.3349, 0.1335, 0.6627], ["O", 0.1304, 0.2809, 0.9632], ["O", 0.7483, 0.248, 0.758], ["Hf", 0.468, 0.8247, 0.7967], ["Hf", 0.0927, 0.8879, 0.8167], ["O", 0.3273, 0.0003, 0.9114], ["O", 0.092, 0.6764, 0.7276], ["O", 0.9271, 0.2328, 0.7205], ["O", 0.9898, 0.958, 0.9604], ["Sc", 0.6804, 0.3986, 0.8507], ["Hf", 0.2577, 0.6447, 0.7421], ["O", 0.2199, 0.306, 0.7724], ["O", 0.7848, 0.5315, 0.8928], ["O", 0.6879, 0.3719, 0.96]]}, "definitions": "The barrier for holes is the channel's valence edge less the insulator's, and that for electrons is the insulator's conduction edge less the channel's. By our own rule, the glass's valence edge passes over one filled level for every 20 anions, which in oxides usually puts it 0.2 to 0.7 eV under the highest, and with nitrogen can put it further. Its conduction edge passes over up to as many empty levels that are spread over fewer than ten atoms.", "run_times": ["r²SCAN and HSE06 on the channel's crystal (4 atoms): 11 s on 16 vCPUs (Intel Xeon).", "melt, quench and vibrations of the glass with PET-MAD, 6 runs (97 atoms): 1,925 to 2,149 s each on 4 vCPUs (AMD EPYC).", "r²SCAN relaxation of the glass in the DFT code, 6 runs (97 atoms): 108 to 354 s each on 16 vCPUs (AMD EPYC, Intel Xeon).", "levels of the glass in the DFT code, once with HSE06 and twice with dielectric-dependent PBE0, 6 runs (97 atoms): 325 to 1,279 s each on 16 vCPUs (AMD EPYC, Intel Xeon).", "melt and quench of the insulator on the channel with PET-MAD, 10 runs (291 atoms): 1,119 to 1,877 s each on 16 vCPUs (AMD EPYC).", "r²SCAN relaxation of the stack in the DFT code, 10 runs (381 atoms): 433 to 1,023 s each on 16 vCPUs (AMD EPYC, Intel Xeon)."]}